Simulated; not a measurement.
{"formula": "LuVO4", "space_group": "I4_1/amd", "property": "the optical frequencies, with the atoms that move in each", "method": {"name": "lattice dynamics at Γ, starting from the crystal as relaxed in LDA", "program": "our DFT code", "run_in": "LDA", "as_run": ["Our DFT code calculated the vibrations at Γ by perturbation theory in LDA, for the relaxed crystal."], "in_general": "The harmonic frequencies at the zone centre of the primitive cell are calculated in the ground state's own method and magnetic order, for a metal or an insulator. They leave out the longitudinal shift, anharmonicity and the rest of the zone, so they can't show that a crystal is stable. Against 15 or more crystals' measurements, r²SCAN's and HSE06's highest frequency was typically 2 or 3% off, more if soft. Our DFT code gives the force constants, or VASP the forces on displaced atoms, from which our own scripts take them. The scripts impose the crystal's symmetry and the acoustic sum rule, and find the modes."}, "notes": ["Our DFT code calculated the vibrations at Γ by perturbation theory in LDA, for the relaxed crystal."], "values": {"lowest_optical_vibration_at_Γ_in_cm⁻¹": 85, "highest_vibration_at_Γ_without_the_longitudinal_shift_in_cm⁻¹": 929}, "structure": {"origin_choice": 2, "cell": {"a": 6.929, "c": 6.114}, "sites": [["Lu", "4a", 0, 0.75, 0.125], ["V", "4b", 0, 0.25, 0.375], ["O", "16h", 0, 0.062, 0.1979]], "relaxed_in": "LDA", "starting_structure": "a measured one from the Crystallography Open Database"}, "notes_on_the_results": {"notes": ["Optical vibrations at Γ in cm⁻¹, each with the element that has the largest share of its kinetic energy: 85 (100% O), 110 (×2, 82% Lu), 120 (96% Lu), 158 (×2, 85% O), 176 (100% O), 184 (×2, 41% O), 202 (50% O), 245 (×2, 90% O), 262 (100% O), 262 (×2, 48% O), 273 (50% O), 310 (×2, 78% O), 346 (100% O), 380 (100% O), 387 (×2, 87% O), 449 (63% O), 451 (100% O), 488 (78% O), 816 (×2, 69% O), 846 (65% O), 859 (71% O), 872 (×2, 72% O), 910 (100% O), 929 (100% O). In a polar crystal these are the transverse frequencies.", "Each element's frequency in cm⁻¹, if one of its atoms moved in every primitive cell, all in step, with the other atoms held, as a root mean square over sites and directions: Lu 139, V 519 and O 512. The root mean square of all the frequencies at Γ, with the three acoustic ones as zero, is 472 cm⁻¹."]}, "run_times": {"this_calculation": ["Our DFT code, LDA DFPT Γ-point phonons with their ground state (12 atoms, 5×5×5 k-mesh): 9 s on 16 vCPUs (AMD EPYC)."]}}